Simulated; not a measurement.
{"formula": "PbCuAsS3", "space_group": "Pmn2_1", "property": "relaxed structure and ground state", "method": {"name": "r²SCAN+D4", "program": "dft", "in_general": "The crystal is relaxed with density functional theory in a plane-wave PAW code, using r²SCAN+D4, with spin. That is r²SCAN, a meta-GGA functional, with the D4 correction for dispersion forces. DFT starts from a learned potential's guess (PET-MAD or PET-OMat) where that lies near the starting structure, and from the starting structure too where the guess goes far. A few collinear magnetic orders are tried wherever a moment survives, and the relaxation keeps the starting symmetry unless such an order lowers it. All this is at 0 K, for perfectly ordered crystals, without zero-point energy, spin–orbit coupling or a Hubbard U. D4 adds an attraction between pairs of atoms, whose strength goes by their elements, their numbers of neighbours and their estimated charges, and a term for triples. For many elements the pairs' strength can change abruptly with the number of neighbours, which put steps of up to 40 meV per atom in the energies of their measured crystals as we scaled the cells. Such steps turned up with Be, Na, Mg, K, Ca, Cr, Mn, Fe, Co, Ni, Rb, Sr, Tc, Ru, Pd, In, Sn, Cs, Ba, Eu, Re, Os, Tl and Pb, though seldom with some of them. Smaller ones, of up to about 7 meV per atom, also turned up with some of the other elements, most often Mo and W.", "caveats": ["Spin–orbit coupling, which is left out, may narrow or close this gap. In our tests on 186 insulators with lead, pooled over methods from PBE and r²SCAN to hybrids and G₀W₀, it took 0.3 eV off the gap in the median, and up to 1.4."]}, "notes": ["The dispersion term of r²SCAN+D4 can change abruptly with an atom's number of neighbours. As we scaled measured crystals' cells, this put steps of up to 13 meV per atom in the energies of some with Pb. We didn't check this crystal or its elements' references for such a step. One could make its cell and energy wrong."], "values": {"volume_Å3_per_atom": 22.72, "density_g_per_cm3": 5.38, "formation_energy_eV_per_atom": -0.403, "band_gap_eV": 1.06, "least_direct_gap_eV": 1.07, "magnetic_order": "none"}, "structure": {"cell": {"a": 7.601, "b": 8.128, "c": 8.824}, "sites": [["Pb", "2a", 0, 0.0527, 0], ["Pb", "2a", 0, 0.4192, 0.3076], ["Cu", "4b", 0.2404, 0.2256, 0.733], ["As", "2a", 0, 0.0001, 0.4684], ["As", "2a", 0, 0.5657, 0.8809], ["S", "2a", 0, 0.2478, 0.586], ["S", "2a", 0, 0.7207, 0.0993], ["S", "4b", 0.2249, 0.0485, 0.3035], ["S", "4b", 0.2284, 0.3953, 0.9424]], "relaxed_in": "r²SCAN+D4", "starting_structure": "a measured one from the Crystallography Open Database", "before_relaxation": {"space_group": "Pmn2_1", "cell": {"a": 7.634, "b": 8.076, "c": 8.737}, "sites": [["Pb", "2a", 0, 0.0537, 0], ["Pb", "2a", 0, 0.421, 0.3134], ["Cu", "4b", 0.2411, 0.2257, 0.7348], ["As", "2a", 0, 0.0041, 0.4646], ["As", "2a", 0, 0.5632, 0.8809], ["S", "2a", 0, 0.2515, 0.5863], ["S", "2a", 0, 0.722, 0.0997], ["S", "4b", 0.2247, 0.0587, 0.3013], ["S", "4b", 0.2294, 0.3958, 0.9507]]}}, "measured": ["Measured at an unlisted temperature: a = 7.634 Å, b = 8.076 Å and c = 8.737 Å (Edenharter et al., Zeitschrift für Kristallographie 131, 397, 1970; COD 9008199). The relaxed volume is 1.2% larger. In the measured cell, the relaxed fractional coordinates put every atom within 0.09 Å of its measured place."], "notes_on_the_results": {"notes": ["Relaxed PbCuAsS₃: space group Pmn2_1, 24 atoms in the primitive cell, 22.72 Å³ per atom, 5.38 g/cm³", "Neighbours: Pb1 has 7 S (3 at 2.84, 2 at 3.18 and 2 at 3.32 Å) and 2 Cu at 3.30 Å [1 more S at 3.98 Å]. Pb2 has 4 S (3 at 2.82 and 1 at 3.06 Å) [PbS₄, all to one side, with angles of 80, 84, 94 and 156°; 2 more S at 3.46 Å]. Cu has 4 S at 2.25 to 2.34 Å and 1 Pb at 3.30 Å [CuS₄ tetrahedron, angles 103 to 112°]. As1 and As2 have 3 S at 2.27 to 2.30 Å [AsS₃ trigonal pyramid]. S1 has 2 Cu at 2.25 Å, 1 As at 2.27 Å and 1 Pb at 2.82 Å. S2 has 1 As at 2.30 Å, 2 Cu at 2.34 Å and 2 Pb at 2.84 and 3.06 Å. S3 has 1 As at 2.28 Å, 1 Cu at 2.33 Å (As–S–Cu 95°) and 2 Pb at 2.84 and 3.18 Å. S4 has 1 As at 2.29 Å, 1 Cu at 2.31 Å (As–S–Cu 102°) and 2 Pb at 2.82 and 3.32 Å. The shortest Cu–Cu distance is 3.65 Å.", "Formation energy: −0.403 eV per atom, from fcc Pb (space group Fm-3m), fcc Cu (space group Fm-3m), grey As (space group R-3m) and orthorhombic S₈ (space group Fddd).", "Magnetism: no moments survive from a start with parallel spins.", "Band gap (r²SCAN+D4): 1.06 eV, indirect, from Γ to a point near k = (0, 0.19, 0). At their nearest, the two edges' k-points lie 0.14 Å⁻¹ apart. The least direct gap is 1.07 eV, at Γ. Spin–orbit coupling, which is left out, may narrow or close this gap. In our tests on 186 insulators with lead, pooled over methods from PBE and r²SCAN to hybrids and G₀W₀, it took 0.3 eV off the gap in the median, and up to 1.4. Here k is in the reciprocal axes of the conventional cell."]}, "run_times": {"this_calculation": ["The learned potential PET-MAD, first guess at the structure, which DFT may not use (24 atoms): 19 s on 4 vCPUs (AMD EPYC).", "r²SCAN+D4 single point (24 atoms, 3×3×3 k-mesh, spin-polarised): 68 s on 4 vCPUs (AMD EPYC).", "r²SCAN+D4 single point (24 atoms, 96 k-points): 24 s on 16 vCPUs (AMD EPYC).", "r²SCAN+D4 relaxation (24 atoms, 3×3×3 k-mesh, 7 steps): 76 s on 16 vCPUs (AMD EPYC).", "r²SCAN+D4 single point with band energies (24 atoms, 3×3×3 k-mesh, bands at 42 k-points): 54 s on 16 vCPUs (Intel Xeon).", "r²SCAN+D4 single point with band energies, 2 runs (24 atoms, 3×3×3 k-mesh): 38 s (bands at 7 k-points) and 50 s (bands at 4 k-points) on 4 vCPUs.", "Together these used 53 vCPU-minutes."]}}